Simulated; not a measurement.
{"formula": "NaAlF4", "space_group": "P2_1/c", "property": "electric field gradients and quadrupole couplings", "method": {"name": "r²SCAN", "program": "dft", "known_error": "In our tests on 74 crystals, 83 quadrupole couplings of various elements lay typically 10% from the measured ones, and within 25% four times in five, though small ones can be far off."}, "notes": ["The gradients are for atoms at rest. Vzz is the tensor's principal value of largest size. A coupling is the size of eQVzz/h, for the isotope's tabulated quadrupole moment Q (Stone, IAEA, INDC(NDS)-0833, 2021). A site's number counts its element's sites in the structure's order.", "The remaining notes are on the crystal's structure and ground state.", "The gap of a halide in r²SCAN is typically 25 to 35% too narrow, by our tests."], "caution": "The crystal's structure or ground state is in some doubt; see the notes after the results.", "structure": {"cell": {"a": 5.724, "b": 4.741, "c": 5.266, "beta": 106.78}, "sites": [["Na", "2a", 0, 0, 0], ["Al", "2d", 0.5, 0, 0.5], ["F", "4e", 0.2034, 0.1339, 0.4117], ["F", "4e", 0.4043, 0.725, 0.6996]], "relaxed_in": "r²SCAN", "starting_structure": "a calculated one from the Alexandria database"}, "values": {"sites": {"Na": {"Vzz_1e21_V_per_m2": 1.93, "asymmetry": 0.65, "isotope": "23Na", "quadrupole_coupling_size_MHz": 4.84, "highest_NQR_line_MHz": 2.59}, "Al": {"Vzz_1e21_V_per_m2": -3.1, "asymmetry": 0.11, "Vzz_axis": "towards a neighbouring F", "isotope": "27Al", "quadrupole_coupling_size_MHz": 11.0, "highest_NQR_line_MHz": 3.28}, "F1": {"Vzz_1e21_V_per_m2": 7.15, "asymmetry": 0.27}, "F2": {"Vzz_1e21_V_per_m2": 10.0, "asymmetry": 0.24}}}, "ground_state": {"method": "r²SCAN", "program": "dft", "energy_above_hull_meV_per_atom": 11, "magnetic_order": "none"}, "notes_on_the_results": {"notes": ["Among the atoms of Al, Vzz lies along 2 different directions.", "By Löwdin's projections, Al's p orbital along the axis of Vzz holds 0.37 electrons, and the two across it 0.36 each on average. These counts move charge from anions to cations, so they compare only between sites with like neighbours, and to about 0.03 electron. In our tests an imbalance of under 0.2 electron followed the gradient poorly.", "The remaining notes are on the crystal's structure and ground state.", "Another structure of this formula, a measured one (COD 1507767) in space group Cmcm, lies 9 meV per atom below the crystal."]}, "run_times": {"this_property": ["r²SCAN single point with electric field gradients (12 atoms, 294 k-points): 19 s on 4 vCPUs (Intel Xeon).", "r²SCAN single point (12 atoms, 294 k-points): 23 s on 4 vCPUs (Intel Xeon).", "Together these used 2.8 vCPU-minutes."]}}